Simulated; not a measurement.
{"formula": "C14H10ClNO2", "space_group": "P-1", "property": "orbital make-up of the electronic states", "method": {"name": "r²SCAN+rVV10, with Löwdin's projections of the states", "program": "our DFT code", "known_error": "In our tests on 61 crystals, our DFT code and VASP agreed within 0.05 eV on a centre and 1 point on a share nine times in ten, but another choice of orbitals often changes a share by 10 to 60% of itself, and typically moves a centre by 0.1 eV, or by 0.3 for an early metal's d and 0.7 for a metal's p."}, "notes": ["Our DFT code projects the states on free atoms' orbitals, made orthogonal by Löwdin's method, and our own script averages over energy, so counts and shares are approximate.", "A shell's centre is the mean energy of the middle 80% of its filled states, over all its element's atoms, and its marks are the means around their 10% and 90% points. Its count includes its share of the bonds, so a formally empty shell has one too.", "Energies are from the valence-band top, and states are counted down to −12 eV. A shell may have gaps between its marks, so its centre is a mean and needn't be a level. Weight in a distant band can pull a mark far out, and the centre too.", "The shares of the highest filled and the lowest empty state are means over any states that are degenerate with them. Those within 0.3 eV can differ, since a flatter band nearby can outweigh that state.", "The rest of the states lies in shells that aren't named, such as most elements' outer s, or in no orbital, as between the atoms.", "The remaining notes are on the crystal's structure and ground state.", "In a crystal of molecules, the gap in r²SCAN+rVV10 was typically 35 to 45% narrower than by G₀W₀ in our tests."], "caution": "Some of these results are doubtful; see the notes after them.", "values": {"filled_shells": {"C 2p": {"electrons_per_atom": 2.7, "centre_eV": -4.87, "lower_mark_eV": -9.5, "upper_mark_eV": -0.8}, "H 1s": {"electrons_per_atom": 0.7, "centre_eV": -5.61, "lower_mark_eV": -9.5, "upper_mark_eV": -2.9}, "O 2p": {"electrons_per_atom": 4.4, "centre_eV": -4.58, "lower_mark_eV": -9.2, "upper_mark_eV": -1.6}, "N 2p": {"electrons_per_atom": 3.2, "centre_eV": -5.9, "lower_mark_eV": -10.8, "upper_mark_eV": -0.9}, "Cl 3p": {"electrons_per_atom": 5.1, "centre_eV": -3.52, "lower_mark_eV": -6.7, "upper_mark_eV": -1.7}}, "shares_within_0.3_eV_of_the_valence_band_top_percent": {"C 2p": 63, "N 2p": 16, "O 2p": 15, "Cl 3p": 3, "H 1s": 1, "the rest": 1}, "shares_within_0.3_eV_of_the_conduction_band_bottom_percent": {"C 2p": 86, "O 2p": 4, "Cl 3p": 2, "H 1s": 1, "the rest": 7}, "shares_of_the_highest_filled_state_percent": {"C 2p": 60, "N 2p": 20, "O 2p": 15, "Cl 3p": 3, "H 1s": 1, "the rest": 1}, "shares_of_the_lowest_empty_state_percent": {"C 2p": 86, "O 2p": 5, "Cl 3p": 2, "the rest": 7}}, "structure": {"cell": {"a": 5.725, "b": 8.587, "c": 12.289, "alpha": 76.83, "beta": 84.52, "gamma": 73.78}, "sites": [["C", "2i", 0.0147, 0.3574, 0.1638], ["C", "2i", 0.038, 0.0533, 0.6548], ["C", "2i", 0.0543, 0.1586, 0.5518], ["C", "2i", 0.0979, 0.3038, 0.8472], ["C", "2i", 0.1016, 0.5898, 0.2116], ["C", "2i", 0.1595, 0.4193, 0.2179], ["C", "2i", 0.154, 0.7295, 0.4965], ["C", "2i", 0.1795, 0.7838, 0.9117], ["C", "2i", 0.1874, 0.5322, 0.892], ["C", "2i", 0.1863, 0.9429, 0.2897], ["C", "2i", 0.2074, 0.0459, 0.1741], ["C", "2i", 0.2503, 0.3635, 0.8999], ["C", "2i", 0.3793, 0.7256, 0.4417], ["C", "2i", 0.3952, 0.8326, 0.3394], ["H", "2i", 0.1353, 0.1714, 0.853], ["H", "2i", 0.1413, 0.6469, 0.5769], ["H", "2i", 0.2019, 0.9675, 0.6921], ["H", "2i", 0.2299, 0.152, 0.5089], ["H", "2i", 0.1934, 0.9771, 0.1111], ["H", "2i", 0.2146, 0.6381, 0.2539], ["H", "2i", 0.3837, 0.0738, 0.1593], ["H", "2i", 0.4076, 0.2823, 0.9452], ["H", "2i", 0.4286, 0.1714, 0.7027], ["H", "2i", 0.4565, 0.36, 0.5211], ["O", "2i", 0.2438, 0.8915, 0.9396], ["O", "2i", 0.3048, 0.6197, 0.9378], ["N", "2i", 0.0174, 0.2013, 0.149], ["Cl", "2i", 0.4044, 0.291, 0.2956]], "relaxed_in": "r²SCAN+rVV10", "starting_structure": "a measured one from the Crystallography Open Database"}, "ground_state": {"method": "r²SCAN+rVV10", "program": "our DFT code", "energy_above_hull_meV_per_atom": 255, "magnetic_order": "none"}, "notes_on_the_results": {"notes": ["What a shell has below the lowest energy that is counted, as in the 2s bands of N, O and F, is left out, so its count can be short. That limit may run through a band here, so the marks and centres of N 2p may depend on it."]}, "run_times": {"this_property": ["Our DFT code, r²SCAN+rVV10 single point with density of states (56 atoms, 45 k-points, 350-point k-mesh for the density of states): 3.9 min on 16 vCPUs (Intel Xeon)."]}}